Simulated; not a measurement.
{"formula": "CdGeAsP", "space_group": "I2_12_12_1", "property": "electronic permittivity and Born charges", "method": {"name": "HSE06 perturbation theory, with the ions held, on the structure from r²SCAN", "program": "dft", "known_error": "In our tests of HSE06 on 19 crystals without moments, the electronic permittivity was typically 2% from the measured one, and at worst 35% too low."}, "notes": ["The structure's stability wasn't tested in HSE06."], "caution": "Some of these results are doubtful; see the notes after them.", "structure": {"cell": {"a": 5.822, "b": 5.905, "c": 11.08}, "sites": [["Cd", "4c", 0, 0.25, 0.1162], ["Ge", "4c", 0, 0.25, 0.622], ["As", "4a", 0.2748, 0, 0.25], ["P", "4b", 0.25, 0.5369, 0]], "relaxed_in": "r²SCAN", "starting_structure": "a calculated one from the Materials Project"}, "values": {"electronic_permittivity": null, "refractive_index": null, "principal_refractive_indices": null, "birefringence": null, "reflectance_below_the_gap": null, "electronic_polarisability_Å3_per_formula_unit": null, "electronic_permittivity_tensor": null, "born_charges_e": null}, "ground_state": {"method": "r²SCAN", "program": "dft", "energy_above_hull_meV_per_atom": 6, "magnetic_order": "none"}, "notes_on_the_results": {"notes": ["The numbers that follow are only as calculated, and are too unsure to count as results. The response to a field didn't converge with the k-points of our usual mesh, and no finer one was run.", "Electronic permittivity ε∞, with the ions held: 10.18 along a, 10.13 along b and 10.71 along c, with a mean of 10.34. Well below the gap and above the vibrations, the mean gives a refractive index of 3.216, and the birefringence is 0.090.", "Born charges in e, as means over directions: Cd +2.10 (principal values +1.81, +2.21 and +2.28), Ge +2.12, As −1.89, P −2.32.", "Where the gap without exact exchange is narrow or closed, as it is here, HSE06's electronic permittivity can be far off.", "The remaining notes are on the crystal's structure and ground state.", "At its size, the gap in r²SCAN is typically 20 to 40% too narrow, by our tests, and can be under half the real one."]}, "run_times": {"this_property": ["HSE06 single point (8 atoms, 48 k-points): 37 s on 16 vCPUs (AMD EPYC).", "HSE06 DFPT permittivity and Born charges with their ground state (8 atoms, 48 k-points): 8.3 min on 16 vCPUs (AMD EPYC).", "Together these used 2.4 vCPU-hours."]}}